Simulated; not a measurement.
{"formula": "Ac2MgN2Br2", "space_group": "I4/mmm", "property": "effective masses", "method": {"name": "r²SCAN+rVV10 without spin–orbit coupling or phonons, as the bare bands' conductivity masses, averaged over each edge's carriers at 300 K", "program": "The DFT code and BoltzTraP2 26.3.1", "known_error": "In our tests against HSE06 with spin–orbit coupling, r²SCAN's mean masses were 8% off for the electrons of 12 semiconductors and 13% off for the holes of nine, which were mostly too light."}, "notes": ["A carrier's mass is the harmonic mean over directions.", "The distance to the next band is the least at one k-point, among the states within 0.1 eV of the edge.", "Values are capped at 50 mₑ. A heavier mass is only rough, and the interpolation's noise can make it far too light.", "Coordinates of k are in the reciprocal axes of the conventional cell."], "caution": "The crystal's structure or ground state is in some doubt; see the notes after the results.", "structure": {"cell": {"a": 4.26, "c": 16.565}, "sites": [["Mg", "2a", 0, 0, 0], ["Ac", "4e", 0, 0, 0.4035], ["N", "4c", 0, 0.5, 0], ["Br", "4e", 0, 0, 0.1857]], "relaxed_in": "r²SCAN+rVV10", "starting_structure": "a calculated one from the Alexandria database"}, "values": {"electron_mass_mₑ": 0.5, "electron_masses_by_direction_mₑ": {"in the ab plane": 1.2, "along c": 0.23}, "electron_density_of_states_mass_mₑ": 0.66, "effective_density_of_conduction_states_at_300_K_per_cm3": 1.3e+19, "conduction_bottom_at": "zone-boundary point k = (0, 0, 1)", "distance_to_the_next_conduction_band_eV": 0.24, "hole_mass_mₑ": 1.0, "hole_masses_by_direction_mₑ": {"in the ab plane": 0.67, "along c": "over 50"}, "hole_density_of_states_mass_mₑ": 2.3, "effective_density_of_valence_states_at_300_K_per_cm3": 8.5e+19, "valence_top_at": "zone-boundary point k = (0.5, 0.5, 0.5)", "distance_to_the_next_valence_band_eV": 0.76}, "ground_state": {"method": "r²SCAN+rVV10", "program": "dft", "energy_above_hull_meV_per_atom": 0, "magnetic_order": "none"}, "notes_on_the_results": {"notes": ["Holes, whose edge lies at the zone-boundary point k = (0.5, 0.5, 0.5): 0.67 mₑ in the ab plane and over 100000 along c, with a harmonic mean of 1.01. Their density-of-states mass, with all bands and valleys, is 2.26 mₑ. At the edge's own wavevector, the next band lies 0.79 eV lower. Among the states within 0.1 eV of the edge, that vertical distance falls to about 0.76 eV.", "The remaining notes are on the crystal's structure and ground state.", "The crystal's strongest bonds, judged by their lengths, formed layers before its relaxation, and now form a three-dimensional network.", "At its size, the gap in r²SCAN+rVV10 is typically 20 to 40% too narrow, by our tests, and can be under half the real one."]}, "run_times": {"this_property": ["r²SCAN+rVV10 single point with band energies, 2 runs (7 atoms, 64 k-points): 16 s (bands at 1 k-point) and 23 s (bands at 48 k-points) on 4 vCPUs (Intel Xeon).", "r²SCAN+rVV10 single point with band energies, 5 runs (7 atoms, 64 k-points): from 4 s (bands at 168 k-points) to 18 s (bands at 320 k-points) on 16 vCPUs, summing to 55 s.", "BoltzTraP2, band interpolation and Boltzmann transport (7 atoms, 3 bands, 609 irreducible k-points): 16 s on 4 vCPUs (AMD EPYC).", "Together these used 18 vCPU-minutes."]}}